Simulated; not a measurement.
{"formula": "KAsF6", "space_group": "R-3m", "property": "electronic permittivity and Born charges", "method": {"name": "HSE06 perturbation theory, with the ions held, on the structure from r²SCAN", "program": "dft", "known_error": "In our tests of HSE06 on 19 crystals without moments, the electronic permittivity was typically 2% from the measured one, and at worst 35% too low."}, "notes": ["The indices and the reflectance, at normal incidence, hold well below the gap and above the vibrations, and the polarisability is by Clausius and Mossotti's relation. A single permittivity is a mean over directions, and the single index and the reflectance follow from the mean electronic permittivity. The principal indices are listed lowest first, and the birefringence is their spread.", "Tensors have x along a and y in the plane of a and b, and a Born tensor is that of the atom at its site's listed position, with a row for each direction of the field.", "The remaining notes are on the crystal's structure and ground state.", "A measured crystal that otherwise matches it is reported with a distortion to a lower symmetry, which the calculated one lacks.", "The gap of a halide in r²SCAN is typically 25 to 35% too narrow, by our tests."], "caution": "Some of these results are doubtful; see the notes after them.", "values": {"electronic_permittivity": 1.91, "refractive_index": 1.38, "principal_refractive_indices": [1.38, 1.38, 1.392], "birefringence": 0.012, "reflectance_below_the_gap": 0.026, "electronic_polarisability_Å3_per_formula_unit": 6.27, "electronic_permittivity_tensor": [[1.9, 0, 0], [0, 1.9, 0], [0, 0, 1.94]], "born_charges_e": [{"site": "K", "mean": 1.24, "tensor": [[1.22, 0, 0], [0, 1.22, 0], [0, 0, 1.26]]}, {"site": "As", "mean": 3.88, "tensor": [[3.82, 0, 0], [0, 3.82, 0], [0, 0, 3.99]]}, {"site": "F", "mean": -0.85, "tensor": [[-0.96, 0.21, -0.25], [0.21, -0.72, 0.14], [-0.25, 0.14, -0.87]]}]}, "structure": {"cell": {"a": 7.376, "c": 7.153}, "sites": [["K", "3a", 0, 0, 0], ["As", "3b", 0, 0, 0.5], ["F", "18h", 0.1104, 0.8896, 0.6424]], "relaxed_in": "r²SCAN", "starting_structure": "a calculated one from the Materials Project"}, "ground_state": {"method": "r²SCAN", "program": "dft", "energy_above_hull_meV_per_atom": 0, "magnetic_order": "none"}, "notes_on_the_results": {"notes": ["The structure's stability wasn't tested in HSE06. In r²SCAN a vibration at Γ is imaginary, at 39i cm⁻¹."]}, "run_times": {"this_property": ["HSE06 single point (8 atoms, 3×3×3 k-mesh): 8 s on 16 vCPUs (Intel Xeon).", "HSE06 DFPT permittivity and Born charges with their ground state (8 atoms, 3×3×3 k-mesh, further k-points of its own for the field's response): 11 s on 16 vCPUs (AMD EPYC).", "Together these used 5.1 vCPU-minutes."]}}